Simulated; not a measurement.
{"formula": "SiC", "space_group": "F-43m", "property": "a dopant's or impurity's charge states, levels and formation energy", "of": {"defect": "I on C's site"}, "series": ["Guests on C's site in SiC (F-43m)", "I on C's site in different crystals"], "results": {"r²SCAN": {"method": {"name": "r²SCAN supercell at one k-point, searched from several starting structures in PBEsol, corrected for its size, and set against HSE06's band edges, with the energies of the states that are stable or nearly so from a larger supercell of 144 atoms", "program": "VASP 6.6.1 for the supercells and the alignment of the band edges, and our DFT code for the host's permittivities, gap in HSE06 and competing phases, with our own scripts for the search, the relaxations and the size correction", "known_error": "As it's run here, against 16 measured levels of s and p elements on a site (12 in Si or Ge), this method was 0.09 eV off on average, or 7% of the gap (34% at worst), where guessing mid-gap is 31% off. That passed our mark. It gave no value for 2 more. The tests of the method as it's run here weren't blind: the calculation, and our rules for which values count, were refined after results on those cases had been seen, though nothing was fitted to them. Formation energies were checked only for 8 interstitial 3d metals in Si, and were 0.43 eV (16%) from measured ones on average, and mostly too low.", "formation_energies": "They are VASP's, all lowered by 0.07 eV, which is our DFT code's difference from it on single points at a charge of +3, each with its own elements. That is because VASP's PAW files here are lighter."}, "values": {"host_band_gap_in_HSE06_eV": 2.23, "stable_charges": [3, 2, 1, 0], "further_charges_may_be_stable": true, "transition_levels": [{"charges": "+3/+2", "above_valence_band_eV": 1.42, "below_conduction_band_eV": 0.81}, {"charges": "+2/+1", "above_valence_band_eV": 1.77, "below_conduction_band_eV": 0.45}, {"charges": "+1/0", "rests_on": "a hydrogen-like model with r²SCAN's band mass", "above_valence_band_eV": 2.19, "below_conduction_band_eV": 0.04, "kind": "shallow donor"}], "formation_energy_with_fermi_level_at_valence_band_top_eV": {"+3": 4.89, "+2": 6.31, "+1": 8.08, "0": 10.27}, "formation_energy_with_fermi_level_in_mid_gap_eV": 8.23, "growth_for_these_energies": {"favours_the_defect": "most", "chemical_potentials_from_elements_at_0_K_eV": {"I": -1.06, "C": -0.59}, "in_equilibrium_with": ["I₂ gas at 1000 K and 1 bar", "elemental Si"]}, "unpaired_electrons": {"+3": 0, "+2": 1, "+1": 0}, "capture_of_a_carrier": {"charge_before": 2, "captures": "hole", "zero_phonon_line_eV": 1.42, "relaxation_energy_eV": 0.12, "mean_phonon_energy_meV": 77, "huang_rhys_factor": 1.6, "classical_barrier_to_nonradiative_capture_eV": 3.53, "emission_peak_if_radiative_eV": 1.3, "emission_width_at_300_K_eV": 0.24}}, "bader_charges": {"method": "Bader's partition of r²SCAN's density in our DFT code, on VASP's structures and spins, in units of e. They are usually much smaller than formal charges.", "by_the_cell's_charge": {"+3": {"guest": -0.82, "atom_that_it_replaces": -2.89, "nearest_neighbours": [{"element": "Si", "count": 4, "mean_charge": 2.83, "in_the_perfect_crystal": 2.89}]}, "+2": {"guest": -0.81, "atom_that_it_replaces": -2.89, "nearest_neighbours": [{"element": "Si", "count": 4, "mean_charge": 2.77, "in_the_perfect_crystal": 2.89}]}, "+1": {"guest": -0.77, "atom_that_it_replaces": -2.89, "nearest_neighbours": [{"element": "Si", "count": 4, "mean_charge": 2.71, "in_the_perfect_crystal": 2.89}]}}}, "second_code": {"method": "Our DFT code repeated the stable states in r²SCAN as single points on VASP's structures and spins, with its own PAW files and its own energies of the elements. It then searched each for a lower electronic state, with the spin free and the atoms held. The structures, the band edges, any change in a larger supercell and any hydrogen-like estimate are taken from the first calculation, so those aren't checked.", "levels_above_valence_band": {"(+3/+2)": {"VASP_eV": 1.42, "dft_eV": 1.44, "difference_as_percent_of_the_gap": 0.9}, "(+2/+1)": {"VASP_eV": 1.77, "dft_eV": 1.79, "difference_as_percent_of_the_gap": 0.6}}, "formation_energy_from_the_elements_in_mid_gap": {"VASP_eV": 7.83, "dft_eV": 7.76, "difference_as_percent": -1.0}, "search_by_charge": {"+3": "It found no state more than 0.05 eV lower.", "+2": "It found no state more than 0.05 eV lower.", "+1": "It found no state more than 0.05 eV lower."}}, "g0w0": {"method": "Our DFT code ran G₀W₀ from r²SCAN, without spin–orbit coupling, on the host's own cell, with a k-mesh of 6×6×6, and on the defect's closed shells, with the supercell's 72 sites and one k-point. A closed shell's quasiparticle gives the level with the atoms held, and our own code corrects that for the cell's size, taking its charge as a point. VASP's energy of the relaxation that follows is added where an electron leaves, and subtracted where one arrives. A level that takes several electrons at once is the mean of its steps. These levels weren't converged in the cell's size or checked against measurements, and a d or f level can depend strongly on the functional from which G₀W₀ starts.", "host's_gap_eV": 2.59, "levels": {"(+3/+2)": {"r²SCAN's_level_as_percent_of_HSE06's_gap": 64, "G₀W₀'s_level_above_its_valence_band_eV": 1.43, "as_percent_of_its_gap": 55, "steps": [{"from_charge": 3, "to_charge": 2, "G₀W₀'s_level_with_the_atoms_held_eV": 1.38, "r²SCAN's_relaxation_energy_in_the_first_supercell_eV": 0.2, "change_in_a_larger_supercell_eV": 0.25}]}, "(+2/+1)": {"r²SCAN's_level_as_percent_of_HSE06's_gap": 80, "G₀W₀'s_level_above_its_valence_band_eV": 1.8, "as_percent_of_its_gap": 69, "steps": [{"from_charge": 1, "to_charge": 2, "G₀W₀'s_level_with_the_atoms_held_eV": 1.48, "r²SCAN's_relaxation_energy_in_the_first_supercell_eV": 0.12, "change_in_a_larger_supercell_eV": 0.2}]}}}}, "HSE06": {"method": {"name": "HSE06 supercell at one k-point, with the atoms relaxed from where r²SCAN left them after a search in PBEsol, and corrected for its size, with r²SCAN's changes of energy in a larger supercell of 144 atoms", "program": "Our DFT code, after the semilocal runs in VASP 6.6.1, with our own scripts for the search, the relaxations and the size correction", "known_error": "As it's run here, against 18 measured levels of s and p elements on a site (13 in Si or Ge), this method was 0.08 eV off on average, or 9% of the gap (36% at worst), and mostly too high, where guessing mid-gap is 32% off. That passed our mark. The tests of the method as it's run here weren't blind: the calculation, and our rules for which values count, were refined after results on those cases had been seen, though nothing was fitted to them."}, "values": {"host_band_gap_eV": 2.23, "stable_charges": [3, 2, 1, 0], "further_charges_may_be_stable": true, "transition_levels": [{"charges": "+3/+2", "above_valence_band_eV": 1.36, "below_conduction_band_eV": 0.86}, {"charges": "+2/+1", "above_valence_band_eV": 1.73, "below_conduction_band_eV": 0.49}, {"charges": "+1/0", "rests_on": "a hydrogen-like model with r²SCAN's band mass", "above_valence_band_eV": 2.19, "below_conduction_band_eV": 0.04, "kind": "shallow donor"}], "capture_of_a_carrier": {"charge_before": 2, "captures": "hole", "zero_phonon_line_eV": 1.36, "relaxation_energy_eV": 0.13, "mean_phonon_energy_meV": 76, "huang_rhys_factor": 1.7, "classical_barrier_to_nonradiative_capture_eV": 2.91, "emission_peak_if_radiative_eV": 1.23, "emission_width_at_300_K_eV": 0.25}}}, "DD-RSH-CAM": {"method": {"name": "DD-RSH-CAM supercell at one k-point, with the atoms relaxed from where r²SCAN left them after a search in PBEsol, and corrected for its size, with r²SCAN's changes of energy in a larger supercell of 144 atoms", "program": "Our DFT code, after the semilocal runs in VASP 6.6.1, with our own scripts for the search, the relaxations and the size correction", "known_error": "As it's run here, against 16 measured levels of s and p elements on a site (13 in Si or Ge), this method was 0.10 eV off on average, or 10% of the gap (42% at worst), and mostly too high, where guessing mid-gap is 31% off. That passed our mark. It gave no value for 2 more. The tests of the method as it's run here weren't blind: the calculation, and our rules for which values count, were refined after results on those cases had been seen, though nothing was fitted to them."}, "values": {"host_band_gap_eV": 2.44, "stable_charges": [3, 2, 1, 0], "further_charges_may_be_stable": true, "transition_levels": [{"charges": "+3/+2", "above_valence_band_eV": 1.45, "below_conduction_band_eV": 0.99}, {"charges": "+2/+1", "above_valence_band_eV": 1.82, "below_conduction_band_eV": 0.62}, {"charges": "+1/0", "rests_on": "a hydrogen-like model with r²SCAN's band mass", "above_valence_band_eV": 2.4, "below_conduction_band_eV": 0.04, "kind": "shallow donor"}], "capture_of_a_carrier": {"charge_before": 2, "captures": "hole", "zero_phonon_line_eV": 1.45, "relaxation_energy_eV": 0.13, "mean_phonon_energy_meV": 76, "huang_rhys_factor": 1.7, "classical_barrier_to_nonradiative_capture_eV": 3.38, "emission_peak_if_radiative_eV": 1.32, "emission_width_at_300_K_eV": 0.25}}}}, "agreement": "The functionals r²SCAN, HSE06 and DD-RSH-CAM agree that this defect can turn positive (a donor level), and that it is stable at a charge of +3, +2, +1 and 0. A level counts here however deep it is, and needn't dope the crystal. Further charges may be stable in each. Of the levels that can be compared, (+3/+2) differs most: r²SCAN, HSE06 and DD-RSH-CAM put it 64%, 61% and 59% of the way up their gaps, and differ by 5% of the gap. These results aren't independent: the hybrids start from r²SCAN's structures and spins, or from each other's, and try no other charge, and r²SCAN takes HSE06's band edges.", "formation_energy_from_the_elements_in_mid_gap": {"about": "The guest comes from its element at 0 K, and any atom that it replaces returns to its own, so no compound limits their chemical potentials. The Fermi level is in the middle of HSE06's gap, and each method has its own lowest charge there. The elements have r²SCAN's structures and magnetic orders in each method, but for weak moments and moves worth under 0.05 eV, and any change that r²SCAN found in a larger supercell is added in each. Unless it's noted otherwise, the r²SCAN and rev-vdW-DF2 values are VASP's, shifted by our DFT code's difference from it on single points in r²SCAN. The HSE06 value comes from the same code and supercells as its levels, with no dispersion forces. The rev-vdW-DF2 value comes from single points in VASP on r²SCAN's structures and spins, at each charge within 0.5 eV of the lowest in r²SCAN. HSE06's and rev-vdW-DF2's formation energies haven't been checked against measurements.", "r²SCAN": {"program": "VASP, shifted towards our DFT code", "charge": 3, "energy_eV": 7.76}, "HSE06": {"program": "our DFT code", "charge": 3, "energy_eV": 7.61, "by_charge_with_fermi_level_at_valence_band_top_eV": {"+3": 4.27, "+2": 5.64, "+1": 7.37}}, "rev-vdW-DF2": {"program": "VASP, shifted towards our DFT code", "charge": 3, "energy_eV": 7.6}, "agreement": {"on_the_sign": "they agree", "spread_eV": 0.16, "spread_as_percent_of_the_mean_size": 2}}, "explaining_quantities": {"about": "These are for the first supercell, and the charges that came out stable, except those whose energy is only an estimate. Each functional relaxes from the last one's structure, and stops once it's predicted to gain under 8 meV more (16 in r²SCAN, after its first step), so distances may be a few hundredths of an Å off its own minimum, or still the last one's. One k-point can split bonds that should be equal, by as much as 6% for a soft centre in a narrow gap, and so a splitting of that size doesn't show a real distortion. A guest's move off its site may be false too. Orbitals are Kohn–Sham ones at the supercell's one k-point, which misses the band edges, and count from that functional's own valence-band top with no correction for the cell's charge, so they aren't transition levels. The nearest atoms needn't all be bonded.", "host_band_edges_on_r²SCAN's_structure_with_the_mean_potentials_aligned": {"r²SCAN": {"valence_band_top_eV": 0.0, "conduction_band_bottom_eV": 1.72}, "HSE06": {"valence_band_top_eV": -0.49, "conduction_band_bottom_eV": 1.74}}, "host_static_permittivity_in_r²SCAN_principal_values": [9.9, 9.9, 9.9], "r²SCAN": {"moments_and_shares": "within VASP's atomic spheres", "nearest_atoms_of_the_replaced_atom_Å": {"Si": [1.89, 1.89, 1.89, 1.89]}, "by_charge": {"+3": {"nearest_atoms_Å": {"Si": [2.39, 2.39, 2.39, 2.39]}, "guest_off_its_site_Å": 0.0, "largest_move_of_a_host_atom_Å": 0.51, "the_cell's_moment_μB": 0, "highest_filled_orbital": {"eV": -0.29, "percent_on_the_guest": 2}, "lowest_empty_orbital": {"eV": 1.66, "percent_on_the_guest": 5}}, "+2": {"nearest_atoms_Å": {"Si": [2.4, 2.41, 2.41, 2.41]}, "guest_off_its_site_Å": 0.05, "largest_move_of_a_host_atom_Å": 0.57, "the_cell's_moment_μB": 1, "moment_on_the_guest_μB": 0.01, "highest_filled_orbital": {"eV": 1.36, "percent_on_the_guest": 5}, "lowest_empty_orbital": {"eV": 1.75, "percent_on_the_guest": 5}}, "+1": {"nearest_atoms_Å": {"Si": [2.43, 2.43, 2.43, 2.48]}, "guest_off_its_site_Å": 0.03, "largest_move_of_a_host_atom_Å": 0.63, "the_cell's_moment_μB": 0, "highest_filled_orbital": {"eV": 1.45, "percent_on_the_guest": 5}, "lowest_empty_orbital": {"eV": 2.5, "percent_on_the_guest": 4}}}}, "HSE06": {"moments_and_shares": "Hirshfeld's and Voronoi's, in our DFT code", "nearest_atoms_of_the_replaced_atom_Å": {"Si": [1.89, 1.89, 1.89, 1.89]}, "by_charge": {"+3": {"no_atom_moved_in_this_functional": true, "nearest_atoms_Å": {"Si": [2.39, 2.39, 2.39, 2.39]}, "guest_off_its_site_Å": 0.0, "largest_move_of_a_host_atom_Å": 0.51, "the_cell's_moment_μB": 0, "highest_filled_orbital": {"eV": -0.29, "percent_on_the_guest": 1}, "lowest_empty_orbital": {"eV": 2.21, "percent_on_the_guest": 2}}, "+2": {"nearest_atoms_Å": {"Si": [2.42, 2.42, 2.42, 2.44]}, "guest_off_its_site_Å": 0.03, "largest_move_of_a_host_atom_Å": 0.58, "the_cell's_moment_μB": 1, "moment_on_the_guest_μB": 0.02, "highest_filled_orbital": {"eV": 1.7, "percent_on_the_guest": 2}, "lowest_empty_orbital": {"eV": 2.28, "percent_on_the_guest": 2}}, "+1": {"nearest_atoms_Å": {"Si": [2.44, 2.44, 2.44, 2.49]}, "guest_off_its_site_Å": 0.04, "largest_move_of_a_host_atom_Å": 0.64, "the_cell's_moment_μB": 0, "highest_filled_orbital": {"eV": 1.77, "percent_on_the_guest": 2}, "lowest_empty_orbital": {"eV": 3.04, "percent_on_the_guest": 2}}}}, "DD-RSH-CAM": {"moments_and_shares": "Hirshfeld's and Voronoi's, in our DFT code", "nearest_atoms_of_the_replaced_atom_Å": {"Si": [1.89, 1.89, 1.89, 1.89]}, "by_charge": {"+3": {"no_atom_moved_in_this_functional": true, "nearest_atoms_Å": {"Si": [2.39, 2.39, 2.39, 2.39]}, "guest_off_its_site_Å": 0.0, "largest_move_of_a_host_atom_Å": 0.51, "the_cell's_moment_μB": 0, "highest_filled_orbital": {"eV": -0.3, "percent_on_the_guest": 1}, "lowest_empty_orbital": {"eV": 2.45, "percent_on_the_guest": 2}}, "+2": {"nearest_atoms_Å": {"Si": [2.42, 2.42, 2.42, 2.44]}, "guest_off_its_site_Å": 0.03, "largest_move_of_a_host_atom_Å": 0.58, "the_cell's_moment_μB": 1, "moment_on_the_guest_μB": 0.02, "highest_filled_orbital": {"eV": 1.64, "percent_on_the_guest": 2}, "lowest_empty_orbital": {"eV": 2.52, "percent_on_the_guest": 2}}, "+1": {"nearest_atoms_Å": {"Si": [2.44, 2.44, 2.44, 2.49]}, "guest_off_its_site_Å": 0.03, "largest_move_of_a_host_atom_Å": 0.63, "the_cell's_moment_μB": 0, "highest_filled_orbital": {"eV": 1.71, "percent_on_the_guest": 2}, "lowest_empty_orbital": {"eV": 3.27, "percent_on_the_guest": 2}}}}}, "structure": {"host": {"relaxed_in": "r²SCAN", "relaxed_by": "our DFT code", "cell": {"a": 4.357}, "sites": [["Si", "4a", 0, 0, 0], ["C", "4c", 0.25, 0.25, 0.25]], "starting_structure": "a measured one from the Crystallography Open Database"}, "defect_in_r²SCAN": {"supercell_vectors_Å": [[0.0, -4.357, 8.713], [8.713, 0.0, 4.357], [-4.357, 8.713, 0.0]], "the_16_nearest_atoms_from_the_guest_by_charge_Å": {"+3": [["Si", -1.39, -1.38, -1.38], ["Si", -1.38, 1.39, 1.38], ["Si", 1.38, 1.38, -1.38], ["Si", 1.38, -1.38, 1.38], ["C", 2.22, 0.0, -2.23], ["C", -2.23, -2.22, 0.0], ["C", 0.0, 2.23, 2.22], ["C", -2.22, 0.01, 2.23], ["C", 0.0, -2.22, 2.23], ["C", -0.01, -2.23, -2.22], ["C", 2.22, -2.23, 0.0], ["C", 2.23, 0.0, 2.22], ["C", 2.23, 2.22, -0.01], ["C", -2.23, 2.23, 0.0], ["C", 0.0, 2.23, -2.23], ["C", -2.23, 0.0, -2.23]], "+2": [["Si", -1.41, -1.35, -1.4], ["Si", 1.4, -1.38, 1.4], ["Si", 1.36, 1.42, -1.4], ["Si", -1.4, 1.42, 1.36], ["C", 2.2, -2.2, -0.03], ["C", -0.03, -2.19, 2.21], ["C", 2.21, 0.05, 2.21], ["C", -2.25, -2.19, -0.01], ["C", -0.02, -2.2, -2.24], ["C", 2.2, 0.03, -2.24], ["C", -2.24, 0.04, 2.21], ["C", -0.01, 2.26, 2.2], ["C", 2.21, 2.26, -0.02], ["C", -2.25, 0.04, -2.25], ["C", -2.25, 2.26, -0.03], ["C", -0.03, 2.26, -2.25]], "+1": [["Si", -1.4, 1.43, 1.37], ["Si", 1.37, 1.41, -1.42], ["Si", -1.42, -1.38, -1.41], ["Si", 1.44, -1.43, 1.44], ["C", -0.03, -2.2, 2.22], ["C", 2.21, -2.21, -0.04], ["C", 2.22, 0.04, 2.21], ["C", -2.24, -2.2, 0.0], ["C", -2.23, 0.03, 2.21], ["C", 2.21, 0.01, -2.24], ["C", -0.01, -2.21, -2.24], ["C", 0.01, 2.25, 2.21], ["C", 2.22, 2.24, -0.02], ["C", -2.24, 0.03, -2.25], ["C", -2.24, 2.25, -0.03], ["C", -0.03, 2.25, -2.25]]}}}, "notes": {"on all the methods": ["Charges from +3 to +1 were calculated, in a supercell of 72 atoms whose images lie 9.7 Å apart. There, at one mean-value k-point, away from Γ, VASP relaxed 21 defect structures with PBEsol, and then, with r²SCAN, the best at each charge that the defect held. A relaxation stops, often at its first step in the second functional, once it is predicted to gain under 4 meV more in the first or 8 meV in the second (16 after its first step), and that gain is counted. One that runs out of steps may have up to 50 meV left. The size correction (after Kumagai and Oba) uses a static permittivity of 9.9. Of the structures in PBEsol, 12 began from random distortions, at charges of +3, +2 and +1. Where PBEsol left other forms near the best there, the lowest few were relaxed in r²SCAN too. That stage found no clearly lower state that is counted.", "No run was made at a charge of 0, so a deeper state there isn't ruled out. No run was made at a negative charge, since the search stops where PBEsol shows no level of the defect's own for more electrons, so such a state isn't ruled out.", "Only the nearest neighbours are listed, so longer bonds may be left out.", "Every value leaves out spin–orbit coupling, which in r²SCAN hardly changes the host's gap.", "The host was relaxed with its symmetry kept. On a coarser k-mesh that both codes took, VASP's gap with the supercell's PAW files differs from our DFT code's in HSE06 by +0.004 eV (+0.2%), and in DD-RSH-CAM by +0.025 eV (+1.0%).", "DD-RSH-CAM's share of exact exchange comes from the electronic permittivity in r²SCAN, and wasn't made self-consistent. Fitted to the screening in the random-phase approximation on r²SCAN's bands, its inverse range is 1.45 Å⁻¹.", "The search can still miss a lower structure. In 91 settled defects of a random sample, twelve further random starting structures at each charge that they held lowered the least energy at some Fermi level by over 0.1 eV in 11, in r²SCAN's first supercell. The median of those falls was 0.4 eV (17% of the gap), and the largest 1.9 eV. Counting unstable charges too, 27 of 424 states fell by over 0.1 eV. This record's values include no such further random structures.", "To scale any error here, 0.1 eV is 4.5% of this crystal's gap in HSE06. The tests and other runs of ours that the methods' notes cite mostly used earlier builds of the programs."], "on r²SCAN": ["Aligned by the mean electrostatic potential, HSE06's valence-band top lies 0.49 eV below r²SCAN's, and its conduction-band bottom 0.01 eV above r²SCAN's, whose gap is 1.72 eV with the supercell's settings. Unless it is said below, a deep level stays put while those edges move, so its depth changes by that edge's shift.", "With r²SCAN, VASP also relaxed the states that are stable or nearly so in a larger supercell, of 144 atoms whose images lie 12.7 Å apart, and corrected them likewise. That changed their energies by −0.17 eV at +3, +0.08 eV at +2 and +0.28 eV at +1. The results include those changes, while the structures are the first cell's. Any other charge takes the change of the nearest one that was repeated. Counting from the valence-band top, the first cell alone gave (+3/+2) at 1.17 eV; (+2/+1) at 1.57 eV; (+1/0) shallow, about 0.041 eV from the conduction-band bottom by a hydrogen-like model. A still larger cell might move (+3/+2), (+2/+1) and the formation energy by up to as much again, either way.", "The level (+1/0) is shallow: no supercell had that charge, and a hydrogen-like model with a calculated band mass of 0.29 free-electron masses binds it by roughly 0.041 eV.", "At a charge of +3, it has 4 Si at 2.39 Å, where C had 4 Si at 1.89 Å. At a charge of +2, with one unpaired electron and 45% of the atoms' spin on four Si, it has 4 Si at 2.41 Å, where C had 4 Si at 1.89 Å. At a charge of +1, it has 4 Si at 2.43 to 2.48 Å, where C had 4 Si at 1.89 Å.", "At a charge of +2 the defect can capture a hole from the valence-band top, which frees 1.42 eV. The atoms then move, by 0.6 amu^½ Å in mass-weighted distance, and give 0.12 eV to phonons, so the emission peaks at 1.30 eV. That relaxation includes its change of −0.03 eV from the first supercell to the larger one in r²SCAN, since that cell changed the two charges' energies unequally. Of the first supercell's 0.15 eV, 0.06 eV is the correction for the cell's size, mostly for the ions' polarisation beyond it. The motion and its forces are only those within the cell. By the forces that set off that motion, the phonons' mean energy is 77 meV, and so the Huang–Rhys factor is 1.6. That makes the band 0.23 eV wide at half its height in the cold, and 0.24 eV at 300 K. The two states' parabolas cross 3.5 eV up, which is the classical barrier to capture without light. Any error in HSE06's gap passes into these energies. Stiff modes rule the phonons' mean energy, so the Huang–Rhys factor is a lower bound. In our tests of an earlier version of this method in GaN, emission peaks were 0.15 to 0.9 eV too low, or 4 to 26% of its gap.", "I₂ is taken as no richer than at 1000 K and 1 bar, and all else is at 0 K.", "The supercell's shape and volume were held, and the strain around this I reaches its images, so the formation energies may be too high or too low.", "The size correction reaches 2.9 eV in the first supercell, so the energy at a charge of +3 and +2 is less sure.", "The chemical potentials rest on energies at 0 K in r²SCAN, by our DFT code, of the elements, the host and any competing phases, each relaxed within its symmetry and searched for lower magnetic states in small cells. Those phases were picked from lists of known and predicted crystals by earlier calculations and learned potentials' estimates, so one may have been missed. Unmeasured cells that seem to be only the host with a little of the guest weren't counted."], "on HSE06": ["Our DFT code then relaxed the perfect cell and three of the defect's structures in HSE06, on the same lattice. The perfect cell's atoms hardly moved. The valence-band top is the perfect cell's highest level, moved by HSE06's step from its k-point to the true top, and the gap of 2.2 eV is HSE06's by our DFT code.", "At each structure's end our DFT code searched for a lower electronic state, with the net spin free. The atoms were held in that search, so it can miss a state that is lower only once they have moved. For the states that count it found none more than 0.03 eV lower.", "With r²SCAN, VASP also relaxed the states that are stable or nearly so in a larger supercell, of 144 atoms whose images lie 12.7 Å apart, and corrected them likewise. That changed their energies by −0.17 eV at +3, +0.08 eV at +2 and +0.28 eV at +1. HSE06 wasn't run in that cell, and its energies at those charges are given the same changes. A still larger cell might move a level by up to as much again, either way. Any other charge takes the change of the nearest one that was repeated.", "As the Fermi level rises through the gap, the defect's charge goes from +3 to +2, then +1, then 0. (+3/+2) lies 1.36 eV above the valence-band top and 0.86 eV below the conduction-band bottom. (+2/+1) lies 1.73 eV above the valence-band top and 0.49 eV below the conduction-band bottom. (+1/0) is shallow: no supercell had that charge, and a hydrogen-like model with a calculated band mass of 0.29 free-electron masses binds it by roughly 0.041 eV. No negative state was found to be stable in the gap.", "Counting from the valence-band top, the study from r²SCAN's energies, in the same gap, has (+3/+2) at 1.42 eV; (+2/+1) at 1.77 eV; (+1/0) shallow, about 0.041 eV from the conduction-band bottom by a hydrogen-like model.", "At a charge of +3, it has 4 Si at 2.39 Å, where C had 4 Si at 1.89 Å. At a charge of +2, with one unpaired electron, it has 4 Si at 2.42 Å, where C had 4 Si at 1.89 Å. At a charge of +1, it has 4 Si at 2.44 to 2.49 Å, where C had 4 Si at 1.89 Å.", "The defect's own relaxation in HSE06 gained 0.00 eV at +3, 0.02 eV at +2 and 0.01 eV at +1.", "At a charge of +2 the defect can capture a hole from the valence-band top, which frees 1.36 eV. The atoms then move, by 0.5 amu^½ Å in mass-weighted distance, and give 0.13 eV to phonons, so the emission peaks at 1.23 eV. Of that relaxation, 0.04 eV is the correction for the cell's size, mostly for the ions' polarisation beyond it. The motion and its forces are only those within the cell. By the forces that set off that motion, the phonons' mean energy is 76 meV, and so the Huang–Rhys factor is 1.7. That makes the band 0.23 eV wide at half its height in the cold, and 0.25 eV at 300 K. The two states' parabolas cross 2.9 eV up, which is the classical barrier to capture without light. Any error in HSE06's gap passes into these energies. Stiff modes rule the phonons' mean energy, so the Huang–Rhys factor is a lower bound. This hybrid's light, as it's calculated here, wasn't checked against measurement.", "A shallow level's depth isn't the hybrid's own, since the model takes the mass and permittivity that the study in r²SCAN used."], "on DD-RSH-CAM": ["Our DFT code then relaxed the perfect cell and three of the defect's structures in DD-RSH-CAM, on the same lattice. The perfect cell's atoms hardly moved. The valence-band top is the perfect cell's highest level, moved by DD-RSH-CAM's step from its k-point to the true top, and the gap of 2.4 eV is DD-RSH-CAM's by our DFT code. DD-RSH-CAM's share of exact exchange falls from 100% at short range to 15% at long range, which is the inverse of the crystal's electronic permittivity, and is half way between at 0.3 Å.", "At each structure's end our DFT code searched for a lower electronic state, with the net spin free. The atoms were held in that search, so it can miss a state that is lower only once they have moved. For the states that count it found none more than 0.03 eV lower.", "With r²SCAN, VASP also relaxed the states that are stable or nearly so in a larger supercell, of 144 atoms whose images lie 12.7 Å apart, and corrected them likewise. That changed their energies by −0.17 eV at +3, +0.08 eV at +2 and +0.28 eV at +1. DD-RSH-CAM wasn't run in that cell, and its energies at those charges are given the same changes. A still larger cell might move a level by up to as much again, either way. Any other charge takes the change of the nearest one that was repeated.", "As the Fermi level rises through the gap, the defect's charge goes from +3 to +2, then +1, then 0. (+3/+2) lies 1.45 eV above the valence-band top and 0.99 eV below the conduction-band bottom. (+2/+1) lies 1.82 eV above the valence-band top and 0.62 eV below the conduction-band bottom. (+1/0) is shallow: no supercell had that charge, and a hydrogen-like model with a calculated band mass of 0.29 free-electron masses binds it by roughly 0.041 eV. No negative state was found to be stable in the gap.", "Counting from the valence-band top, the study from r²SCAN's energies, in HSE06's gap of 2.2 eV, has (+3/+2) at 1.42 eV; (+2/+1) at 1.77 eV; (+1/0) shallow, about 0.041 eV from the conduction-band bottom by a hydrogen-like model. That puts (+3/+2) 0.81 eV and (+2/+1) 0.45 eV below HSE06's conduction-band bottom.", "At a charge of +3, it has 4 Si at 2.39 Å, where C had 4 Si at 1.89 Å. At a charge of +2, with one unpaired electron, it has 4 Si at 2.42 Å, where C had 4 Si at 1.89 Å. At a charge of +1, it has 4 Si at 2.44 to 2.49 Å, where C had 4 Si at 1.89 Å.", "The defect's own relaxation in DD-RSH-CAM gained 0.00 eV at +3, 0.02 eV at +2 and 0.01 eV at +1.", "At a charge of +2 the defect can capture a hole from the valence-band top, which frees 1.45 eV. The atoms then move, by 0.5 amu^½ Å in mass-weighted distance, and give 0.13 eV to phonons, so the emission peaks at 1.32 eV. Of that relaxation, 0.04 eV is the correction for the cell's size, mostly for the ions' polarisation beyond it. The motion and its forces are only those within the cell. By the forces that set off that motion, the phonons' mean energy is 76 meV, and so the Huang–Rhys factor is 1.7. That makes the band 0.23 eV wide at half its height in the cold, and 0.25 eV at 300 K. The two states' parabolas cross 3.4 eV up, which is the classical barrier to capture without light. Any error in DD-RSH-CAM's gap passes into these energies. Stiff modes rule the phonons' mean energy, so the Huang–Rhys factor is a lower bound. This hybrid's light, as it's calculated here, wasn't checked against measurement.", "A shallow level's depth isn't the hybrid's own, since the model takes the mass and permittivity that the study in r²SCAN used."]}, "run_times": ["HSE06 single point, with a search for lower states, in our DFT code (72 atoms): 85 s on 8 vCPUs (AMD EPYC).", "HSE06 relaxation, with a search for lower states, in our DFT code (72 atoms): 34 s on 8 vCPUs (AMD EPYC).", "HSE06 band edges of the host in our DFT code (2 atoms): 5 s on 16 vCPUs (AMD EPYC).", "HSE06 relaxation, with a search for lower states, in our DFT code, 3 runs (72 atoms): 16 to 18 s each on one H200.", "DD-RSH-CAM single point, with a search for lower states, in our DFT code (72 atoms): 107 s on 8 vCPUs (AMD EPYC).", "DD-RSH-CAM relaxation, with a search for lower states, in our DFT code (72 atoms): 48 s on 8 vCPUs (AMD EPYC).", "DD-RSH-CAM band edges of the host in our DFT code (2 atoms): 7 s on 16 vCPUs (AMD EPYC).", "DD-RSH-CAM relaxation, with a search for lower states, in our DFT code, 3 runs (72 atoms): 25 to 29 s each on one H200.", "HSE06 single point, with a search for lower states, in our DFT code (72 atoms): 14 s on one H200.", "DD-RSH-CAM single point, with a search for lower states, in our DFT code (72 atoms): 14 s on one H200.", "HSE06 single point of a reference in our DFT code, 2 runs (4 atoms): 16 to 28 s each on 8 vCPUs (AMD EPYC).", "r²SCAN single point, with a search for lower states, in our DFT code, 4 runs (72 atoms): 28 to 42 s each on 8 vCPUs (AMD EPYC).", "r²SCAN single point of a reference in our DFT code, 2 runs (4 atoms): 3 to 4 s each on 8 vCPUs (AMD EPYC).", "G₀W₀ of the host in our DFT code (2 atoms): 5 s on 16 vCPUs (AMD EPYC).", "G₀W₀ of a doped supercell in our DFT code, 2 runs (72 atoms): 31 to 40 s each on 16 vCPUs (Intel Xeon)."]}